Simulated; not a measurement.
{"formula": "Cm2SeF4", "space_group": "R-3m", "property": "Bader charges", "method": {"name": "r²SCAN, with Bader's analysis of the density", "program": "our DFT code", "known_error": "In our tests on over 100 crystals, our DFT code's and VASP's mean charges of an element differed by 0.01 e in the median, and by about 0.3 e at most, in perchlorates, where our DFT code's match a calculation with all the electrons."}, "notes": ["A Bader charge is not an oxidation state: in a salt it's usually smaller, and in an alloy it also counts how the atoms share the space.", "Our own script averages the atoms' charges, and gives any maximum of the density on a bond between two like atoms of a non-metal or metalloid to those atoms.", "The values leave out spin–orbit coupling.", "The remaining notes are on the crystal's structure and ground state.", "Nearly all the compounds of Cm from which the hull is built are copies of like elements' compounds, so a missing competing phase is likelier than usual.", "The gap of a halide in r²SCAN is typically 25 to 35% too narrow, by our tests.", "With spin–orbit coupling a gap in r²SCAN is usually too narrow, so it needn't be nearer the real one than the gap without.", "r²SCAN can choose the wrong magnetic order, or give one to a crystal that really has none."], "structure": {"cell": {"a": 4.089, "c": 22.729}, "sites": [["Cm", "6c", 0, 0, 0.2434], ["Se", "3a", 0, 0, 0], ["F", "6c", 0, 0, 0.1397], ["F", "6c", 0, 0, 0.4317]], "relaxed_in": "r²SCAN", "starting_structure": "a calculated one, made by putting other elements into a structure from the Materials Project or the Crystallography Open Database, with its cell estimated from like compounds, by learned potentials and a fit to DFT's volumes"}, "values": {"mean_charges_e": {"Cm": 2.21, "Se": -1.24, "F": -0.8}, "mean_basin_volumes_Å3": {"Cm": 16.9, "Se": 30.3, "F": 11.4}}, "ground_state": {"method": "r²SCAN", "program": "our DFT code", "energy_above_hull_meV_per_atom": 0, "magnetic_order": "antiferromagnetic"}, "run_times": {"this_property": ["Our DFT code, r²SCAN single point with Bader charges (14 atoms, 196 k-points, spin-polarised): 78 s on 4 vCPUs (Intel Xeon)."]}}